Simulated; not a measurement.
{"formula": "Y3Co2Ga9", "space_group": "Immm", "property": "Bader charges", "method": {"name": "r²SCAN, with Bader's analysis of the density", "program": "our DFT code", "known_error": "In our tests on over 100 crystals, our DFT code's and VASP's mean charges of an element differed by 0.01 e in the median, and by about 0.3 e at most, in perchlorates, where our DFT code's match a calculation with all the electrons."}, "notes": ["Sites are numbered by element in the order of the structure's list, and are given only where an element's atoms differ by 0.05 e or more.", "A Bader charge is not an oxidation state: in a salt it's usually smaller, and in an alloy it also counts how the atoms share the space.", "Our own script averages the atoms' charges, and gives any maximum of the density on a bond between two like atoms of a non-metal or metalloid to those atoms.", "Electrons between the atoms, as in an electride, count as an atom's unless the density has a maximum there.", "The remaining notes are on the crystal's structure and ground state.", "r²SCAN puts the magnetic metals Cr, Fe and Co too low in energy beside many of their compounds, so one that has been made can seem unstable, most of all where that element is among its competing phases.", "r²SCAN can give a metal moments that are too large, or that the real one lacks, and can choose the wrong order."], "structure": {"cell": {"a": 4.164, "b": 9.42, "c": 12.238}, "sites": [["Y", "2a", 0, 0, 0], ["Y", "4i", 0, 0, 0.3042], ["Co", "4h", 0, 0.1797, 0.5], ["Ga", "2d", 0.5, 0, 0.5], ["Ga", "8l", 0, 0.2835, 0.131], ["Ga", "8l", 0, 0.3624, 0.3488]], "relaxed_in": "r²SCAN", "starting_structure": "a calculated one from the Alexandria database"}, "values": {"mean_charges_e": {"Y": 1.59, "Co": -0.39, "Ga": -0.44}, "charges_of_unlike_sites_e": {"Y1": 1.55, "Y2": 1.6, "Ga1": -0.17, "Ga2": -0.42, "Ga3": -0.54}, "mean_basin_volumes_Å3": {"Y": 15.4, "Co": 14.8, "Ga": 18.2}}, "ground_state": {"method": "r²SCAN", "program": "our DFT code", "energy_above_hull_meV_per_atom": 30, "magnetic_order": "antiferromagnetic"}, "run_times": {"this_property": ["Our DFT code, r²SCAN single point with Bader charges (28 atoms, 192 k-points, spin-polarised): 5.8 min on 16 vCPUs (Intel Xeon)."]}}